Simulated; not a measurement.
{"formula": "CrSn2F6", "space_group": "P-1", "property": "orbital make-up of the electronic states", "method": {"name": "r²SCAN+U+rVV10 (U = 1 eV on Cr), with Löwdin's projections of the states", "program": "our DFT code", "known_error": "In our tests on eleven compounds of Cr to Ni, VASP's U, which acts on other orbitals than our DFT code's, gave the d states 1 to 9 points more of the valence edge, in one made the lowest empty state another band's, and moved the d states' centre up by up to 0.4 eV and the anion's p down by up to 0.6 in the five where those were compared, while another choice of orbitals often changes a share by 10 to 60% of itself."}, "notes": ["Our DFT code projects the states on free atoms' orbitals, made orthogonal by Löwdin's method, and our own script averages over energy, so counts and shares are approximate.", "A shell's centre is the mean energy of the middle 80% of its filled states, over all its element's atoms, and its marks are the means around their 10% and 90% points. Its count includes its share of the bonds, so a formally empty shell has one too.", "What a shell has below the lowest energy that is counted, as in the 2s bands of N, O and F, is left out, so its count can be short.", "Energies are from the valence-band top, and states are counted down to −12 eV, or −17 for Sn 5s. A shell may have gaps between its marks, so its centre is a mean and needn't be a level. Weight in a distant band can pull a mark far out, and the centre too.", "The U lowers the filled states of the shell that it acts on and raises the empty ones, so these figures depend on its size.", "The shares of the highest filled and the lowest empty state are means over any states that are degenerate with them. Those within 0.3 eV can differ, since a flatter band nearby can outweigh that state.", "The rest of the states lies in shells that aren't named, such as most elements' outer s, or in no orbital, as between the atoms. Most metals' empty p shells aren't projected on, so their neighbours' counts and shares take in part of that weight.", "These states are calculated without spin–orbit coupling, which would split Sn 5p.", "The remaining notes are on the crystal's structure and ground state.", "In our tests on five chlorides and bromides, the gap in r²SCAN with a U was up to 1.5 eV too narrow. We have tested no fluoride, whose gap may be several eV too narrow.", "r²SCAN+U+rVV10 can choose the wrong magnetic order, or give one to a crystal that really has none."], "caution": "The crystal's structure or ground state is in some doubt; see the notes after the results.", "values": {"filled_shells": {"Cr 3d": {"electrons_per_atom": 4.3, "centre_eV": -1.39, "lower_mark_eV": -6.2, "upper_mark_eV": -0.1}, "Sn 5s": {"electrons_per_atom": 1.7, "centre_eV": -4.97, "lower_mark_eV": -9.1, "upper_mark_eV": -1.8}, "Sn 5p": {"electrons_per_atom": 0.9, "centre_eV": -5.08, "lower_mark_eV": -7.3, "upper_mark_eV": -1.9}, "F 2p": {"electrons_per_atom": 5.6, "centre_eV": -5.85, "lower_mark_eV": -7.6, "upper_mark_eV": -4.5}}, "shares_within_0.3_eV_of_the_valence_band_top_percent": {"Cr 3d": 82, "F 2p": 9, "Sn 5p": 2, "the rest": 7}, "shares_within_0.3_eV_of_the_conduction_band_bottom_percent": {"Sn 5p": 70, "F 2p": 7, "Cr 3d": 5, "Sn 5s": 4, "the rest": 14}, "shares_of_the_highest_filled_state_percent": {"Cr 3d": 81, "F 2p": 11, "Sn 5p": 1, "Sn 5s": 1, "the rest": 6}, "shares_of_the_lowest_empty_state_percent": {"Sn 5p": 71, "F 2p": 6, "Cr 3d": 5, "Sn 5s": 3, "the rest": 15}}, "structure": {"cell": {"a": 4.71, "b": 5.232, "c": 6.031, "alpha": 70.01, "beta": 84.27, "gamma": 91.94}, "sites": [["Cr", "1a", 0, 0, 0], ["Sn", "2i", 0.334, 0.3601, 0.3089], ["F", "2i", -0.0705, 0.3056, 0.7147], ["F", "2i", -0.0539, 0.2236, 0.2103], ["F", "2i", 0.5567, 0.721, 0.0278]], "relaxed_in": "r²SCAN+U+rVV10 (U = 1 eV on Cr)", "starting_structure": "a calculated one from the Alexandria database"}, "ground_state": {"method": "r²SCAN+U+rVV10", "program": "our DFT code", "energy_above_hull_meV_per_atom": 73, "magnetic_order": "antiferromagnetic", "kind_of_order_is_decided_in_this_method": false}, "notes_on_the_results": {"notes": ["The remaining notes are on the crystal's structure and ground state.", "The crystal's relaxation moved far from the starting structure.", "The magnetic order is undecided, since the lowest states are too close to rank with confidence.", "The gap depends on the order: in r²SCAN+U+rVV10 and on the same k-points, another state, with a net moment of 4.0 μB per formula unit, has a gap that is 0.10 eV narrower.", "The electrons with a U may settle in several states, and this is the lowest that a search found in this cell."]}, "run_times": {"this_property": ["Our DFT code, r²SCAN+U+rVV10 single point with density of states (18 atoms, 75 k-points, 720-point k-mesh for the density of states, spin-polarised): 77 s on 16 vCPUs (AMD EPYC)."]}}